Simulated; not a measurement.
{"formula": "Ba8RhN2", "space_group": "C2/m", "property": "magnetic moments under pressure", "method": {"name": "r²SCAN+rVV10, from cells of slightly less and more volume with the shape and atoms relaxed, at 0 K", "program": "dft", "known_error": "In our tests of r²SCAN on three strongly magnetic metals, the net moment's fall with pressure was within 12% of the measured one in two of them, but three times too small in YFe₂, and in 29 crystals whose d ln m/d ln V was 1 or more, another meta-GGA found no magnetic order in half, and typically differed by a factor of two in the rest."}, "notes": ["Its molecules, chains or layers are only weakly bound to one another, so the modulus, and any slope per GPa, is rough.", "The remaining notes are on the crystal's structure and ground state.", "r²SCAN+rVV10 can give a metal moments that are too large, or that the real one lacks, and can choose the wrong order."], "caution": "Some of these results are doubtful; see the notes after them.", "structure": {"cell": {"a": 14.226, "b": 10.661, "c": 7.115, "beta": 90.07}, "sites": [["Ba", "4i", 0.1795, 0, 0.2746], ["Ba", "4i", 0.3617, 0, 0.7207], ["Ba", "8j", 0.1083, 0.1804, 0.7638], ["Rh", "2a", 0, 0, 0], ["N", "4i", 0.1988, 0, 0.6231]], "relaxed_in": "r²SCAN+rVV10", "starting_structure": "a calculated one from the Alexandria database"}, "values": {"log_moment_slope_with_log_volume": -0.51, "hydrostatic_bulk_modulus_GPa": 7.7}, "ground_state": {"method": "r²SCAN+rVV10", "program": "dft", "energy_above_hull_meV_per_atom": 75, "magnetic_order": "ferromagnetic"}, "notes_on_the_results": {"notes": ["With 2% less and more volume (steps of 0.02 in ln V), and the shape and atoms relaxed, in the same magnetic order, the pressure changes by +0.16 and −0.15 GPa, which is a bulk modulus of 7.7 GPa. Each 1% of volume changes a by 0.17%, b by 0.55% and c by 0.28%, and the angles too.", "The integral of the spin density's size, which is 0.30 μB per atom, changes by +1.04% when squeezed and by −0.98% when stretched, so d ln m/d ln V is −0.51. The net moment changes by +0.003 and −0.002 μB per formula unit.", "Its elastic constants didn't settle whether the structure is mechanically stable, and these results are for it with its symmetry kept.", "The remaining notes are on the crystal's structure and ground state.", "A distortion to a lower symmetry shifts atoms by up to 0.05 Å, which is averaged out in the structure that is given."]}, "run_times": {"this_property": ["r²SCAN+rVV10 relaxation in a fixed cell, 7 runs (11 atoms, 192 k-points, spin-polarised): from 80 s (1 step) to 8.4 min (4 steps) on 16 vCPUs, summing to 37 min."]}}